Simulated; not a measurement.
{"formula": "CaHf2Zr3N6", "space_group": "C2/m", "property": "band gap", "method": {"name": "HSE06, without phonons or spin–orbit coupling", "program": "dft", "known_error": "In our tests HSE06 closed several narrow gaps, of up to 0.3 eV, and an optical one of 0.75 eV. A zero can also be false where the real crystal has a lower symmetry."}, "notes": ["The calculation keeps the crystal's symmetry, so it could miss a gap that needs orbitals or charges to order, or atoms to pair."], "values": {"band_gap_eV": 0.0}, "structure": {"cell": {"a": 14.17, "b": 3.24, "c": 6.534, "beta": 103.31}, "sites": [["Ca", "2a", 0, 0, 0], ["Hf", "4i", 0.335, 0, 0.6666], ["Zr", "2c", 0, 0, 0.5], ["Zr", "4i", 0.3362, 0, 0.1693], ["N", "4i", 0.1693, 0, 0.5786], ["N", "4i", 0.1726, 0, 0.0932], ["N", "4i", 0.496, 0, 0.7338]], "relaxed_in": "r²SCAN", "starting_structure": "a calculated one from the Alexandria database"}, "ground_state": {"method": "r²SCAN", "program": "dft", "energy_above_hull_meV_per_atom": 46, "band_gap_eV": 0.0, "band_gap_with_spin_orbit_eV": 0.0, "magnetic_order": "none"}, "run_times": {"this_property": ["HSE06 single point with band energies (12 atoms, 108 k-points, bands at 13 k-points): 30 s on 16 vCPUs (AMD EPYC)."]}}